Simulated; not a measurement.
{"formula": "Ti6Mn5Ru", "space_group": "Immm", "property": "magnetic ground state among collinear orders", "method": {"name": "r²SCAN", "program": "dft", "known_error": "On metals of V to Ni other than oxides and halides in our tests, it told rightly whether a magnet has a net moment or is an antiferromagnet in 82 of 96, made strong magnets' net moments 14% too large on average, and gave moments to 13 of 22 that have no magnetic order. Its competing phases and elements may have used any of our builds. Put on one zero, their energies agreed within 0.13 meV per atom in nine of ten, but about one magnetic run in fifty ended in another state."}, "notes": ["The moments are spins alone, and a site's is that within a sphere whose radius is about 0.4 of its atom's shortest bond.", "A label such as Ti1 counts that element's sites, in the structure's order.", "Moments that are too large can reverse the polarisation's sign, as they do in iron.", "In our tests r²SCAN made most magnetic metals' net moments too large, a few by over half. A weak moment can be several times too large, and even a large one may not be real."], "caution": "Some of these results are doubtful; see the notes after them.", "structure": {"cell": {"a": 4.275, "b": 6.084, "c": 12.891}, "sites": [["Ti", "4g", 0, 0.2499, 0], ["Ti", "8l", 0, 0.2499, 0.3335], ["Mn", "2b", 0, 0.5, 0.5], ["Mn", "4i", 0, 0, 0.1663], ["Mn", "4j", 0.5, 0, 0.3293], ["Ru", "2c", 0.5, 0.5, 0]], "relaxed_in": "r²SCAN", "starting_structure": "a calculated one from the Alexandria database"}, "values": {"magnetic_order": "ferrimagnetic", "kind_of_order_is_decided_in_this_method": true, "net_moment_μB_per_formula_unit": 4.54, "magnetisation_T": 0.32, "site_moments_μB": {"Ti1": -0.71, "Ti2": -0.78, "Mn1": 2.02, "Mn2": 2.28, "Mn3": 2.03, "Ru": 0.24}, "spin_polarisation_at_fermi_level_percent": -69, "list_of_orders": [{"order": "parallel spins on Mn1, Mn2 and Mn3 with Ti1 and Ti2 opposed", "energy_meV_per_magnetic_atom": 0}, {"order": "spins opposed in none of the Mn2–Mn3 pairs at 3.00 Å, none of the Mn1–Mn2 pairs at 3.02 Å and half of the Mn2–Mn3 pairs at 3.03 Å", "energy_meV_per_magnetic_atom": 62}, {"order": "spins opposed in none of the Mn2–Mn3 pairs at 3.00 Å, half of the Mn1–Mn2 pairs at 3.02 Å and half of the Mn2–Mn3 pairs at 3.03 Å (0.3 to 2.6 μB on Mn)", "energy_meV_per_magnetic_atom": 91}, {"order": "spins opposed in all of the Mn2–Mn3 pairs at 3.00 Å, none of the Mn1–Mn2 pairs at 3.02 Å and none of the Mn2–Mn3 pairs at 3.03 Å (0.4 to 2.3 μB on Mn)", "energy_meV_per_magnetic_atom": 95}]}, "ground_state": {"method": "r²SCAN", "program": "dft", "energy_above_hull_meV_per_atom": 3}, "notes_on_the_results": {"notes": ["By their coarse meshes of k-points, the list's energies can be several meV off.", "The polarisation is averaged over about 0.1 eV, and is negative since it favours the minority spin.", "This is the lowest state found from 30 collinear starts. The list's distances and energies, per Mn, are from rougher runs with fewer k-points, on the structure relaxed from parallel spins. With the two compared states relaxed and with the full k-points, the best other state whose large spins aren't parallel (spins opposed in half of the Mn2–Mn3 pairs at 3.00 Å, none of Mn1–Mn2 at 3.02 Å and none of Mn2–Mn3 at 3.03 Å) lies 26 meV per Mn higher. The best other state turns over less often than the simplest orders do, as with two layers up and two down, or unevenly, as with one spin in four. Against parallel spins, the lowest of the simplest lies at +62 meV per Mn in the rougher runs. The list leaves out further states, from +124 up."]}}